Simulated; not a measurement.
{"formula": "GaAl3P4", "space_group": "P-43m", "property": "a dopant's or impurity's charge states, levels and formation energy", "of": {"defect": "Ca on Al's site"}, "series": ["Guests on Al's site in GaAl3P4 (P-43m)", "Ca on Al's site in different crystals"], "results": {"r²SCAN": {"method": {"name": "r²SCAN supercell at one k-point, searched from several starting structures in PBEsol, corrected for its size, and set against HSE06's band edges, with the energies of the states that are stable or nearly so from a larger supercell of 96 atoms", "program": "VASP 6.6.1 for the supercells and the alignment of the band edges, and our DFT code for the host's permittivities, gap in HSE06 and competing phases, with our own scripts for the search, the relaxations and the size correction", "known_error": "As it's run here, 23 levels of single acceptors were 0.20 eV from measured ones on average, or 48% of their mean depth, and mostly too deep. It gave no value for 1 more, which may be the harder ones. The tests of the method as it's run here weren't blind: the calculation, and our rules for which values count, were refined after results on those cases had been seen, though nothing was fitted to them. With earlier builds and no larger supercell, a blind test missed our pass mark on 15 acceptors, whose depths were 0.20 eV from measured ones on average (75% of the mean depth), and mostly too large. Localised holes have come out as much as 0.8 eV too deep, which for Zn in Ga₂O₃ was 108% of the measured depth. Formation energies were checked only for 8 interstitial 3d metals in Si, and were 0.43 eV (16%) from measured ones on average, and mostly too low.", "formation_energies": "They are VASP's, all lowered by 0.04 eV, which is our DFT code's difference from it on single points at a charge of −1, each with its own elements. That is because VASP's PAW files here are lighter."}, "values": {"host_band_gap_in_HSE06_eV": 2.31, "stable_charges": [0, -1], "further_charges_may_be_stable": true, "transition_levels": [{"charges": "0/-1", "rests_on": "the carrier's orbital in the distorted cell without it, which avoids self-interaction", "above_valence_band_eV": 0.6, "below_conduction_band_eV": 1.71, "kind": "hole localised at the defect"}], "formation_energy_with_fermi_level_at_valence_band_top_eV": {"+1": 3.1, "0": 2.89, "-1": 3.49}, "formation_energy_with_fermi_level_in_mid_gap_eV": 2.33, "growth_for_these_energies": {"favours_the_defect": "most", "chemical_potentials_from_elements_at_0_K_eV": {"Ca": -2.4, "Al": -1.25}, "in_equilibrium_with": ["solid AlP from the Materials Project", "solid Ca₅P₈ from the Materials Project", "solid Ca₃Al₂P₄ from the Materials Project"]}, "unpaired_electrons": {"0": 1, "-1": 0}}, "bader_charges": {"method": "Bader's partition of r²SCAN's density in our DFT code, on VASP's structures and spins, in units of e. They are usually much smaller than formal charges.", "by_the_cell's_charge": {"−1": {"guest": 1.41, "atom_that_it_replaces": 2.21, "nearest_neighbours": [{"element": "P", "count": 4, "mean_charge": -1.83, "in_the_perfect_crystal": -1.89}]}}}, "second_code": {"method": "Our DFT code repeated the stable states in r²SCAN as single points on VASP's structures and spins, with its own PAW files and its own energies of the elements. It then searched each for a lower electronic state, with the spin free and the atoms held. The structures, the band edges, any change in a larger supercell and any hydrogen-like estimate are taken from the first calculation, so those aren't checked. For a localised carrier only the closed shell at its structure was repeated, since its energy is taken from that.", "levels_above_valence_band": {"(0/−1)": {"VASP_eV": 0.6, "dft_eV": 0.58, "difference_as_percent_of_the_gap": -0.7}}, "formation_energy_from_the_elements_in_mid_gap": {"VASP_eV": 1.22, "dft_eV": 1.18, "difference_as_percent": -3.0}, "search_by_charge": {"−1": "It found no state more than 0.05 eV lower."}}}, "HSE06": {"method": {"name": "HSE06 supercell at one k-point, with the atoms relaxed from where r²SCAN left them after a search in PBEsol, and corrected for its size, with r²SCAN's changes of energy in a larger supercell of 96 atoms", "program": "Our DFT code, after the semilocal runs in VASP 6.6.1, with our own scripts for the search, the relaxations and the size correction", "known_error": "As it's run here, 22 levels of single acceptors were 0.12 eV from measured ones on average, or 29% of their mean depth. It gave no value for 2 more, which may be the harder ones. The tests of the method as it's run here weren't blind: the calculation, and our rules for which values count, were refined after results on those cases had been seen, though nothing was fitted to them. It usually binds a localised hole less deeply than the study in r²SCAN does."}, "values": {"host_band_gap_eV": 2.31, "stable_charges": [0, -1], "further_charges_may_be_stable": true, "transition_levels": [{"charges": "0/-1", "above_valence_band_eV": 0.43, "below_conduction_band_eV": 1.88}], "capture_of_a_carrier": {"charge_before": 0, "captures": "electron", "zero_phonon_line_eV": 1.88, "relaxation_energy_eV": 0.29, "mean_phonon_energy_meV": 34, "huang_rhys_factor": 8.5, "classical_barrier_to_nonradiative_capture_eV": 2.18, "emission_peak_if_radiative_eV": 1.59, "emission_width_at_300_K_eV": 0.31}}}, "DD-RSH-CAM": {"method": {"name": "DD-RSH-CAM supercell at one k-point, with the atoms relaxed from where r²SCAN left them after a search in PBEsol, and corrected for its size, with r²SCAN's changes of energy in a larger supercell of 96 atoms", "program": "Our DFT code, after the semilocal runs in VASP 6.6.1, with our own scripts for the search, the relaxations and the size correction", "known_error": "As it's run here, 20 levels of single acceptors were 0.53 eV from measured ones on average, or 122% of their mean depth, and mostly too deep. We count that as a miss. It gave no value for 4 more, which may be the harder ones. The tests of the method as it's run here weren't blind: the calculation, and our rules for which values count, were refined after results on those cases had been seen, though nothing was fitted to them. Localised holes have come out over 1 eV too deep, which for Li in MgO is over 150% of the measured depth."}, "values": {"host_band_gap_eV": 2.46, "stable_charges": [1, 0, -1], "further_charges_may_be_stable": true, "transition_levels": [{"charges": "+1/0", "above_valence_band_eV": 0.11, "below_conduction_band_eV": 2.36}, {"charges": "0/-1", "above_valence_band_eV": 0.55, "below_conduction_band_eV": 1.91}], "capture_of_a_carrier": {"charge_before": 0, "captures": "electron", "zero_phonon_line_eV": 1.91, "relaxation_energy_eV": 0.28, "mean_phonon_energy_meV": 34, "huang_rhys_factor": 8.4, "classical_barrier_to_nonradiative_capture_eV": 2.34, "emission_peak_if_radiative_eV": 1.63, "emission_width_at_300_K_eV": 0.3}}}}, "agreement": "The functionals r²SCAN, HSE06 and DD-RSH-CAM agree that this defect can turn negative (an acceptor level), but not on whether it can also turn positive (a donor level): in r²SCAN and HSE06 it is stable at a charge of 0 and −1; in DD-RSH-CAM at +1, 0 and −1. A level counts here however deep it is, and needn't dope the crystal. Further charges may be stable in each. The one level that can be compared is (0/−1): r²SCAN, HSE06 and DD-RSH-CAM put it 26%, 19% and 22% of the way up their gaps, and differ by 7% of the gap. These results aren't independent: the hybrids start from r²SCAN's structures and spins, or from each other's, and try no other charge, and r²SCAN takes HSE06's band edges.", "formation_energy_from_the_elements_in_mid_gap": {"about": "The guest comes from its element at 0 K, and any atom that it replaces returns to its own, so no compound limits their chemical potentials. The Fermi level is in the middle of HSE06's gap, and each method has its own lowest charge there. The elements have r²SCAN's structures and magnetic orders in each method, but for weak moments and moves worth under 0.05 eV, and any change that r²SCAN found in a larger supercell is added in each. Unless it's noted otherwise, the r²SCAN and rev-vdW-DF2 values are VASP's, shifted by our DFT code's difference from it on single points in r²SCAN. The HSE06 value comes from the same code and supercells as its levels, with no dispersion forces. The rev-vdW-DF2 value comes from single points in VASP on r²SCAN's structures and spins, at each charge within 0.5 eV of the lowest in r²SCAN. HSE06's and rev-vdW-DF2's formation energies haven't been checked against measurements.", "r²SCAN": {"program": "VASP, shifted towards our DFT code", "charge": -1, "energy_eV": 1.18}, "HSE06": {"program": "our DFT code", "charge": -1, "energy_eV": 1.3, "by_charge_with_fermi_level_at_valence_band_top_eV": {"0": 2.02, "−1": 2.45}}, "rev-vdW-DF2": {"program": "VASP, shifted towards our DFT code", "charge": -1, "energy_eV": 1.2}, "agreement": {"on_the_sign": "they agree", "spread_eV": 0.12, "spread_as_percent_of_the_mean_size": 10}}, "explaining_quantities": {"about": "These are for the first supercell, and the charges that came out stable, except those whose energy is only an estimate. Each functional relaxes from the last one's structure, and stops once it's predicted to gain under 8 meV more (16 in r²SCAN, after its first step), so distances may be a few hundredths of an Å off its own minimum, or still the last one's. One k-point can split bonds that should be equal, by as much as 6% for a soft centre in a narrow gap, and so a splitting of that size doesn't show a real distortion. A guest's move off its site may be false too. Orbitals are Kohn–Sham ones at the supercell's one k-point, which misses the band edges, and count from that functional's own valence-band top with no correction for the cell's charge, so they aren't transition levels. The nearest atoms needn't all be bonded.", "host_band_edges_on_r²SCAN's_structure_with_the_mean_potentials_aligned": {"r²SCAN": {"valence_band_top_eV": 0.0, "conduction_band_bottom_eV": 1.94}, "HSE06": {"valence_band_top_eV": -0.29, "conduction_band_bottom_eV": 2.02}}, "host_static_permittivity_in_r²SCAN_principal_values": [10.0, 10.0, 10.0], "r²SCAN": {"moments_and_shares": "within VASP's atomic spheres", "nearest_atoms_of_the_replaced_atom_Å": {"P": [2.37, 2.37, 2.37, 2.37]}, "by_charge": {"0": {"nearest_atoms_Å": {"P": [2.69, 2.7, 2.7, 2.7]}, "guest_off_its_site_Å": 0.31, "largest_move_of_a_host_atom_Å": 0.64, "percent_of_the_trapped_carrier_on_the_guest": 9}, "-1": {"no_atom_moved_in_this_functional": true, "nearest_atoms_Å": {"P": [2.65, 2.65, 2.66, 2.66]}, "guest_off_its_site_Å": 0.03, "largest_move_of_a_host_atom_Å": 0.3, "the_cell's_moment_μB": 0, "highest_filled_orbital": {"eV": 0.01, "percent_on_the_guest": 9}, "lowest_empty_orbital": {"eV": 2.37, "percent_on_the_guest": 2}}}}, "HSE06": {"moments_and_shares": "Hirshfeld's and Voronoi's, in our DFT code", "nearest_atoms_of_the_replaced_atom_Å": {"P": [2.37, 2.37, 2.37, 2.37]}, "by_charge": {"0": {"nearest_atoms_Å": {"P": [2.67, 2.67, 2.68, 2.74]}, "guest_off_its_site_Å": 0.29, "largest_move_of_a_host_atom_Å": 0.65, "the_cell's_moment_μB": 1, "moment_on_the_guest_μB": 0.09, "highest_filled_orbital": {"eV": -0.18, "percent_on_the_guest": 7}, "lowest_empty_orbital": {"eV": 0.66, "percent_on_the_guest": 8}}, "-1": {"nearest_atoms_Å": {"P": [2.67, 2.67, 2.67, 2.67]}, "guest_off_its_site_Å": 0.03, "largest_move_of_a_host_atom_Å": 0.32, "the_cell's_moment_μB": 0, "highest_filled_orbital": {"eV": -0.07, "percent_on_the_guest": 7}, "lowest_empty_orbital": {"eV": 2.77, "percent_on_the_guest": 2}}}}, "DD-RSH-CAM": {"moments_and_shares": "Hirshfeld's and Voronoi's, in our DFT code", "nearest_atoms_of_the_replaced_atom_Å": {"P": [2.37, 2.37, 2.37, 2.37]}, "by_charge": {"+1": {"nearest_atoms_Å": {"P": [2.7, 2.71, 2.76, 2.76]}, "guest_off_its_site_Å": 0.32, "largest_move_of_a_host_atom_Å": 0.57, "the_cell's_moment_μB": 2, "moment_on_the_guest_μB": 0.18, "highest_filled_orbital": {"eV": -0.37, "percent_on_the_guest": 7}, "lowest_empty_orbital": {"eV": 0.71, "percent_on_the_guest": 10}}, "0": {"nearest_atoms_Å": {"P": [2.67, 2.68, 2.68, 2.73]}, "guest_off_its_site_Å": 0.29, "largest_move_of_a_host_atom_Å": 0.66, "the_cell's_moment_μB": 1, "moment_on_the_guest_μB": 0.08, "highest_filled_orbital": {"eV": -0.16, "percent_on_the_guest": 7}, "lowest_empty_orbital": {"eV": 0.87, "percent_on_the_guest": 8}}, "-1": {"nearest_atoms_Å": {"P": [2.67, 2.67, 2.68, 2.68]}, "guest_off_its_site_Å": 0.03, "largest_move_of_a_host_atom_Å": 0.32, "the_cell's_moment_μB": 0, "highest_filled_orbital": {"eV": -0.05, "percent_on_the_guest": 7}, "lowest_empty_orbital": {"eV": 2.95, "percent_on_the_guest": 2}}}}}, "structure": {"host": {"relaxed_in": "r²SCAN", "relaxed_by": "our DFT code", "cell": {"a": 5.473}, "sites": [["Ga", "1a", 0, 0, 0], ["Al", "3c", 0, 0.5, 0.5], ["P", "4e", 0.2502, 0.2502, 0.2502]], "starting_structure": "an ordered model of a disordered alloy, made by putting other elements into a structure from the Materials Project or the Crystallography Open Database and relaxing it with the learned potential PET-OMat"}, "defect_in_r²SCAN": {"supercell_vectors_Å": [[-5.473, -5.473, 5.473], [-5.473, 5.473, 5.473], [-5.473, 0.0, -10.945]], "the_16_nearest_atoms_from_the_guest_by_charge_Å": {"0": [["P", -1.65, 1.3, -1.67], ["P", -1.65, -1.69, 1.3], ["P", 1.31, -1.68, -1.66], ["P", 1.58, 1.55, 1.56], ["Ga", -0.22, 2.65, 2.64], ["Al", 2.67, 2.65, -0.22], ["Al", 2.67, -0.24, 2.66], ["Al", -2.94, -0.22, 2.55], ["Al", 2.57, -0.22, -2.93], ["Al", -2.94, 2.57, -0.22], ["Ga", -0.19, 2.57, -2.95], ["Ga", -0.2, -2.97, 2.57], ["Al", 2.58, -2.96, -0.21], ["Al", -2.91, -0.17, -2.94], ["Al", -2.92, -2.96, -0.16], ["Ga", -0.16, -2.96, -2.95]], "-1": [["P", 1.56, 1.51, 1.53], ["P", -1.54, 1.51, -1.55], ["P", -1.51, -1.58, 1.51], ["P", 1.52, -1.57, -1.52], ["Al", -2.76, -0.07, 2.74], ["Ga", 0.02, 2.75, 2.77], ["Al", -2.77, 2.75, -0.04], ["Al", 2.77, -0.07, -2.76], ["Ga", -0.01, 2.75, -2.79], ["Al", 2.79, 2.75, 0.02], ["Al", 2.78, -0.01, 2.77], ["Al", -2.77, -0.01, -2.79], ["Al", -2.77, -2.83, 0.02], ["Ga", -0.01, -2.83, 2.77], ["Al", 2.78, -2.83, -0.04], ["Ga", 0.03, -2.83, -2.79]]}}}, "notes": {"on all the methods": ["Charges from +1 to −1 were calculated, in a supercell of 48 atoms whose images lie 9.5 Å apart. There, at one mean-value k-point, away from Γ, VASP relaxed 41 defect structures with PBEsol, and then, with r²SCAN, the best at each charge that the defect held. A relaxation stops, often at its first step in the second functional, once it is predicted to gain under 4 meV more in the first or 8 meV in the second (16 after its first step), and that gain is counted. One that runs out of steps may have up to 50 meV left. The size correction (after Kumagai and Oba) uses a static permittivity of 10.0. Of the structures in PBEsol, 28 began from random distortions, at charges of +1, 0 and −1. Where PBEsol left other forms near the best there, the lowest few were relaxed in r²SCAN too. That stage found no clearly lower state that is counted.", "Only the nearest neighbours are listed, so longer bonds may be left out.", "Every value leaves out spin–orbit coupling, which in r²SCAN narrows the host's gap by 0.02 eV (1%).", "The host was relaxed with its symmetry kept. On a coarser k-mesh that both codes took, VASP's gap with the supercell's PAW files differs from our DFT code's in HSE06 by +0.003 eV (+0.1%), and in DD-RSH-CAM by +0.009 eV (+0.4%).", "DD-RSH-CAM's share of exact exchange comes from the electronic permittivity in r²SCAN, and wasn't made self-consistent. Fitted to the screening in the random-phase approximation on r²SCAN's bands, its inverse range is 1.24 Å⁻¹.", "The search can still miss a lower structure. In 91 settled defects of a random sample, twelve further random starting structures at each charge that they held lowered the least energy at some Fermi level by over 0.1 eV in 11, in r²SCAN's first supercell. The median of those falls was 0.4 eV (17% of the gap), and the largest 1.9 eV. Counting unstable charges too, 27 of 424 states fell by over 0.1 eV. This record's values include no such further random structures.", "To scale any error here, 0.1 eV is 4.3% of this crystal's gap in HSE06. The tests and other runs of ours that the methods' notes cite mostly used earlier builds of the programs."], "on r²SCAN": ["Aligned by the mean electrostatic potential, HSE06's valence-band top lies 0.29 eV below r²SCAN's, and its conduction-band bottom 0.08 eV above r²SCAN's, whose gap is 1.94 eV with the supercell's settings. Unless it is said below, a deep level stays put while those edges move, so its depth changes by that edge's shift.", "With r²SCAN, VASP also relaxed the states that are stable or nearly so in a larger supercell, of 96 atoms whose images lie 13.4 Å apart, and corrected them likewise. That changed their energies by +0.08 eV at +1, +0.03 eV at 0 with the hole trapped and +0.09 eV at −1. One more state was run in that cell, but at a charge of 0 in a form that isn't r²SCAN's stable one, a carrier that was held in the first cell didn't stay localised there by our test, which can be too strict, so its energy is less sure. The results include those changes, while the structures and the relaxation that follows a capture are the first cell's. Any other charge takes the change of the nearest one that was repeated without a trapped carrier. Counting from the valence-band top, the first cell alone gave (0/−1) at 0.54 eV.", "At the level (0/−1) the hole is localised on a single P (one with 2 Al, 1 Ca and 1 Ga neighbours). Its energy is taken from the orbital that it empties, in the distorted cell with that orbital filled, since r²SCAN would spread it out, and moves with the valence-band top from r²SCAN to HSE06. It isn't known whether the defect can turn positive, since no starting structure put a second hole into the first one's distortion.", "At a charge of −1, it has 4 P at 2.66 Å, where Al had 4 P at 2.37 Å. At a charge of 0 the defect has the localised hole. 49% of its orbital is on one P, with 9% on one Ca and 6% on another P nearby. The first P's 2 bonds to Al, of 2.31 Å, lengthen by 0.05 Å, its bond to Ga, of 2.33 Å, lengthens by 0.04 Å, and its bond to Ca, of 2.65 Å, lengthens by 0.05 Å. The P moves 0.25 Å relative to those neighbours.", "These energies put the crystal 3 meV per atom above its competing phases of other formulas, which is within the functional's error, so it is taken as level with them, which narrows the chemical potentials' range or fixes them.", "The following capture's numbers are only for information, and aren't settled, since the carrier is loosely trapped, and in an earlier test in GaN such a one's emission came out 0.8 eV too low, or 23% of its gap. At a charge of 0 the defect can capture an electron from the conduction-band bottom, which frees 1.71 eV. The atoms then move, by 3.0 amu^½ Å in mass-weighted distance, and give 0.25 eV to phonons, so the emission peaks at 1.46 eV. Of that relaxation, 0.02 eV is the correction for the cell's size, mostly for the ions' polarisation beyond it. The motion and its forces are only those within the cell. By the forces that set off that motion, the phonons' mean energy is 32 meV, and so the Huang–Rhys factor is 7.7. That makes the band 0.21 eV wide at half its height in the cold, and 0.28 eV at 300 K. The two states' parabolas cross 2.2 eV up, which is the classical barrier to capture without light. Any error in HSE06's gap passes into these energies.", "The supercell's shape and volume were held, and the strain around this Ca reaches its images, so the formation energies may be too high or too low.", "At a charge of +1, where it isn't stable, the last carriers may be the band's own, which only so small a cell holds near the defect. In GaN, two holes that spread as far over their neighbours as this one still came out about 0.2 eV too deep, or 6% of its gap, in the larger supercell.", "The chemical potentials rest on energies at 0 K in r²SCAN, by our DFT code, of the elements, the host and any competing phases, each relaxed within its symmetry and searched for lower magnetic states in small cells. Those phases were picked from lists of known and predicted crystals by earlier calculations and learned potentials' estimates, so one may have been missed. Unmeasured cells that seem to be only the host with a little of the guest weren't counted."], "on HSE06": ["Our DFT code then relaxed the perfect cell and four of the defect's structures in HSE06, on the same lattice. The perfect cell's atoms hardly moved. The valence-band top and the gap of 2.31 eV are HSE06's by our DFT code for the crystal's own cell, whose atoms were relaxed likewise, but on a k-mesh and with its symmetry kept. That hardly changed the gap.", "At each structure's end our DFT code searched for a lower electronic state, with the net spin free. The atoms were held in that search, so it can miss a state that is lower only once they have moved. For the states that count it found none more than 0.03 eV lower.", "With r²SCAN, VASP also relaxed the states that are stable or nearly so in a larger supercell, of 96 atoms whose images lie 13.4 Å apart, and corrected them likewise. That changed their energies by +0.08 eV at +1, +0.03 eV at 0 and +0.09 eV at −1. One more state was run in that cell, but at a charge of 0 in a form that isn't r²SCAN's stable one, a carrier that was held in the first cell didn't stay localised there by our test, which can be too strict, so its energy is less sure. HSE06 wasn't run in that cell, and its energies at those charges are given the same changes. Any other charge takes the change of the nearest one that was repeated without a trapped carrier. Where its own hole is spread and not trapped, that state takes the change of the one without it.", "As the Fermi level rises through the gap, the defect's charge goes from 0 to −1. (0/−1) lies 0.43 eV above the valence-band top and 1.88 eV below the conduction-band bottom. No positive state was found to be stable in the gap (but no starting structure put a second hole into the first one's distortion).", "Counting from the valence-band top, the study from r²SCAN's energies, in the same gap, has (0/−1) at 0.60 eV. That study's energy at a charge of 0 isn't plain r²SCAN's, whose self-interaction tends to spread a carrier. The trapped hole's energy is taken from its orbital, as calculated in the same structure without that carrier.", "At a charge of −1, it has 4 P at 2.67 Å, where Al had 4 P at 2.37 Å. At a charge of 0, with one unpaired electron and 49% of the atoms' spin on one P, it has 4 P at 2.67 to 2.74 Å, where Al had 4 P at 2.37 Å, and lies 0.3 Å off the site.", "The defect's own relaxation in HSE06 gained 0.02 eV at +1, 0.01 eV at 0 and 0.00 eV at −1. With self-interaction taken out, the study in r²SCAN traps a hole 0.60 eV from the valence-band top, at a charge of 0. Methods can differ by half an eV or more on such a carrier, even on one structure.", "At a charge of 0 the defect can capture an electron from the conduction-band bottom, which frees 1.88 eV. The atoms then move, by 3.0 amu^½ Å in mass-weighted distance, and give 0.29 eV to phonons, so the emission peaks at 1.59 eV. Of that relaxation, 0.02 eV is the correction for the cell's size, mostly for the ions' polarisation beyond it. The motion and its forces are only those within the cell. By the forces that set off that motion, the phonons' mean energy is 34 meV, and so the Huang–Rhys factor is 8.5. That makes the band 0.23 eV wide at half its height in the cold, and 0.31 eV at 300 K. The two states' parabolas cross 2.2 eV up, which is the classical barrier to capture without light. Any error in HSE06's gap passes into these energies. Stiff modes rule the phonons' mean energy, so the Huang–Rhys factor is a lower bound. This hybrid's light, as it's calculated here, wasn't checked against measurement. In r²SCAN a carrier at a charge of 0 didn't stay localised in the larger supercell. The hybrid wasn't run there, so the first cell's small size may be what holds its own, and this capture's numbers are less sure.", "The search can miss holes that are trapped on separate anions, and the hybrid was given a further start for them only where its notes say so, on one choice of atoms. So a state with several holes may lie lower than any here, by some tenths of an eV or more, which would move or add levels on the valence band's side."], "on DD-RSH-CAM": ["Our DFT code then relaxed the perfect cell and four of the defect's structures in DD-RSH-CAM, on the same lattice. The perfect cell's atoms moved by up to 0.01 Å, which gained 0.01 eV, and the defect's structures were given the same moves beforehand. The valence-band top and the gap of 2.46 eV are DD-RSH-CAM's by our DFT code for the crystal's own cell, whose atoms were relaxed likewise, but on a k-mesh and with its symmetry kept. That widened the gap by 0.01 eV. DD-RSH-CAM's share of exact exchange falls from 100% at short range to 13% at long range, which is the inverse of the crystal's electronic permittivity, and is half way between at 0.4 Å.", "At each structure's end our DFT code searched for a lower electronic state, with the net spin free. The atoms were held in that search, so it can miss a state that is lower only once they have moved. For the states that count it found none more than 0.03 eV lower.", "With r²SCAN, VASP also relaxed the states that are stable or nearly so in a larger supercell, of 96 atoms whose images lie 13.4 Å apart, and corrected them likewise. That changed their energies by +0.08 eV at +1, +0.03 eV at 0 and +0.09 eV at −1. One more state was run in that cell, but at a charge of 0 in a form that isn't r²SCAN's stable one, a carrier that was held in the first cell didn't stay localised there by our test, which can be too strict, so its energy is less sure. DD-RSH-CAM wasn't run in that cell, and its energies at those charges are given the same changes. Any other charge takes the change of the nearest one that was repeated without a trapped carrier. Where its own hole is spread and not trapped, that state takes the change of the one without it.", "As the Fermi level rises through the gap, the defect's charge goes from +1 to 0, then −1. (+1/0) lies 0.11 eV above the valence-band top and 2.36 eV below the conduction-band bottom. (0/−1) lies 0.55 eV above the valence-band top and 1.91 eV below the conduction-band bottom.", "Counting from the valence-band top, the study from r²SCAN's energies, in HSE06's gap of 2.3 eV, has (0/−1) at 0.60 eV. That puts (0/−1) 1.71 eV below HSE06's conduction-band bottom. That study's energy at a charge of 0 isn't plain r²SCAN's, whose self-interaction tends to spread a carrier. The trapped hole's energy is taken from its orbital, as calculated in the same structure without that carrier.", "At a charge of −1, it has 4 P at 2.67 Å, where Al had 4 P at 2.37 Å. At a charge of 0, with one unpaired electron and 48% of the atoms' spin on one P, it has 4 P at 2.67 to 2.73 Å, where Al had 4 P at 2.37 Å, and lies 0.3 Å off the site. At a charge of +1, with two unpaired electrons and 49% of the atoms' spin on two P, it has 4 P at 2.70 to 2.76 Å, where Al had 4 P at 2.37 Å, and lies 0.3 Å off the site.", "The defect's own relaxation in DD-RSH-CAM gained 0.02 eV at +1, 0.01 eV at 0 and 0.00 eV at −1. With self-interaction taken out, the study in r²SCAN traps a hole 0.60 eV from the valence-band top, at a charge of 0. Methods can differ by half an eV or more on such a carrier, even on one structure.", "At a charge of 0 the defect can capture an electron from the conduction-band bottom, which frees 1.91 eV. The atoms then move, by 3.1 amu^½ Å in mass-weighted distance, and give 0.28 eV to phonons, so the emission peaks at 1.63 eV. Of that relaxation, 0.02 eV is the correction for the cell's size, mostly for the ions' polarisation beyond it. The motion and its forces are only those within the cell. By the forces that set off that motion, the phonons' mean energy is 34 meV, and so the Huang–Rhys factor is 8.4. That makes the band 0.23 eV wide at half its height in the cold, and 0.30 eV at 300 K. The two states' parabolas cross 2.3 eV up, which is the classical barrier to capture without light. Any error in DD-RSH-CAM's gap passes into these energies. Stiff modes rule the phonons' mean energy, so the Huang–Rhys factor is a lower bound. This hybrid's light, as it's calculated here, wasn't checked against measurement. In r²SCAN a carrier at a charge of 0 didn't stay localised in the larger supercell. The hybrid wasn't run there, so the first cell's small size may be what holds its own, and this capture's numbers are less sure.", "No starting structure put a second hole into the first one's distortion, so a state with two may lie lower than any here, which would deepen its level or add one.", "The level (+1/0) lies so near the valence-band top that the charge +1 may not be stable.", "The search can miss holes that are trapped on separate anions, and the hybrid was given a further start for them only where its notes say so, on one choice of atoms. So a state with several holes may lie lower than any here, by some tenths of an eV or more, which would move or add levels on the valence band's side."]}, "run_times": ["HSE06 single point, with a search for lower states, in our DFT code, 2 runs (48 atoms): 34 to 61 s each on 8 vCPUs (AMD EPYC).", "HSE06 relaxation, with a search for lower states, in our DFT code, 5 runs (48 atoms): 26 to 280 s each on 8 vCPUs (AMD EPYC, Intel Xeon).", "HSE06 band edges of the host in our DFT code (8 atoms): 6 s on 16 vCPUs (AMD EPYC).", "HSE06 relaxation of the host's own cell in our DFT code (8 atoms): 13 s on 8 vCPUs (AMD EPYC).", "HSE06 band edges of the host in our DFT code (8 atoms): 11 s on 8 vCPUs (AMD EPYC).", "DD-RSH-CAM single point, with a search for lower states, in our DFT code, 2 runs (48 atoms): 70 to 90 s each on 8 vCPUs (AMD EPYC, Intel Xeon).", "DD-RSH-CAM relaxation, with a search for lower states, in our DFT code, 5 runs (48 atoms): 40 to 468 s each on 8 vCPUs (AMD EPYC, Intel Xeon).", "DD-RSH-CAM band edges of the host in our DFT code (8 atoms): 5 s on 16 vCPUs (AMD EPYC).", "DD-RSH-CAM relaxation of the host's own cell in our DFT code (8 atoms): 17 s on 8 vCPUs (AMD EPYC).", "DD-RSH-CAM band edges of the host in our DFT code (8 atoms): 25 s on 8 vCPUs (Intel Xeon).", "HSE06 single point of a reference in our DFT code, 2 runs (1 atoms): 11 to 12 s each on 8 vCPUs (AMD EPYC).", "r²SCAN single point, with a search for lower states, in our DFT code, 3 runs (48 atoms): 21 to 35 s each on 8 vCPUs (AMD EPYC).", "r²SCAN single point of a reference in our DFT code, 2 runs (1 atoms): 4 to 7 s each on 8 vCPUs (AMD EPYC, Intel Xeon)."]}